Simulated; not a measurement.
{"formula": "YAsS4", "space_group": "P-1", "property": "phonon spectrum", "method": {"name": "harmonic phonons by finite displacements in r²SCAN+rVV10", "program": "The DFT code for the forces and phonopy 4.13 for the interpolation, with our own scripts for the force constants and sums", "known_error": "In our tests of r²SCAN on insulators without moments, the highest optical frequency at Γ, without any longitudinal shift, was typically 1.3% from the measured one (91 crystals) and the entropy at 298 K 1.2% (62), with nine in ten within about 6 and 4%, but one soft polar mode was 30% too low."}, "notes": ["The force constants are from frozen waves at 8 distinct wavevectors, on a superlattice that is at least 13 Å across.", "The LO–TO splitting is from Born charges and ε∞ found by perturbation theory with r²SCAN.", "The optical frequencies at Γ are without the shift of the longitudinal modes.", "The sums over the modes are given whether or not the crystal survives to each temperature, and leave out anharmonicity and thermal expansion.", "An instability between the calculated wavevectors could be missed, as could a weak one to a uniform strain.", "The Debye temperature is that of a Debye spectrum with the same mean frequency, and can lie far from the usual one, which rests on the sound waves.", "The dispersion's lines are in the reciprocal axes of the conventional cell, and run from Γ up to the wave that doubles the primitive cell. A point with * is interpolated, which is least sure for the lowest branches, and can make a real mode imaginary. At ζ = 0 the longitudinal modes have their shift for that direction.", "Wavevectors q are in the reciprocal axes of the conventional cell.", "The remaining notes are on the crystal's structure and ground state.", "The gap in r²SCAN+rVV10 is typically 20 to 30% too narrow, by our tests."], "structure": {"cell": {"a": 6.577, "b": 6.656, "c": 6.823, "alpha": 85.2, "beta": 87.94, "gamma": 81.31}, "sites": [["Y", "2i", 0.2066, 0.2015, 0.0695], ["As", "2i", 0.3087, 0.7633, 0.7933], ["S", "2i", 0.079, 0.0348, 0.7386], ["S", "2i", 0.115, 0.5279, 0.7682], ["S", "2i", 0.3991, 0.7744, 0.0984], ["S", "2i", 0.4215, 0.2607, 0.3897]], "relaxed_in": "r²SCAN+rVV10", "starting_structure": "a calculated one from the Alexandria database"}, "values": {"has_imaginary_modes": false, "highest_frequency_cm-1": 466, "optical_frequencies_at_gamma_cm-1": [80, 88, 89, 90, 103, 120, 128, 135, 135, 157, 165, 169, 175, 183, 190, 202, 218, 221, 231, 248, 250, 262, 267, 276, 284, 378, 382, 391, 398, 411, 412, 449, 454], "highest_longitudinal_frequency_at_gamma_cm-1": 466, "frequencies_at_zone_boundary_cm-1": {"q = (0, 0, 1/2)": [24, 30, 46, 72, 81, 89, 99, 107, 114, 119, 132, 140, 158, 166, 169, 169, 183, 198, 201, 218, 223, 228, 249, 249, 262, 269, 271, 293, 379, 382, 393, 396, 412, 418, 452, 457], "q = (0, 1/2, 0)": [32, 42, 49, 69, 77, 90, 102, 104, 118, 118, 144, 144, 158, 165, 175, 184, 189, 202, 212, 213, 228, 239, 243, 248, 262, 264, 273, 274, 376, 378, 403, 409, 416, 416, 449, 452], "q = (1/2, 1/2, 1/2)": [38, 64, 65, 85, 88, 93, 98, 102, 116, 121, 130, 136, 150, 152, 188, 195, 197, 209, 214, 217, 219, 231, 247, 250, 255, 260, 277, 279, 376, 376, 402, 408, 410, 413, 455, 457], "q = (0, 1/2, 1/2)": [42, 49, 54, 71, 76, 89, 99, 99, 120, 128, 138, 146, 158, 163, 175, 181, 193, 201, 214, 216, 225, 232, 243, 250, 256, 265, 273, 278, 375, 378, 401, 408, 413, 415, 452, 452], "q = (1/2, 0, 1/2)": [42, 51, 59, 62, 76, 99, 104, 108, 124, 124, 131, 140, 143, 150, 169, 181, 190, 195, 212, 222, 223, 235, 247, 248, 257, 267, 289, 291, 379, 381, 393, 395, 410, 415, 454, 466], "q = (1/2, 1/2, 0)": [43, 64, 69, 80, 82, 96, 97, 99, 113, 117, 134, 137, 154, 156, 189, 196, 199, 202, 214, 214, 222, 229, 248, 251, 253, 269, 276, 278, 376, 376, 402, 407, 409, 416, 455, 458], "q = (1/2, 0, 0)": [44, 50, 51, 60, 92, 102, 106, 109, 116, 124, 126, 134, 142, 150, 172, 173, 192, 195, 218, 222, 227, 234, 246, 248, 259, 274, 287, 294, 379, 381, 391, 399, 410, 413, 458, 465]}, "dispersion_cm-1": {"(ζ, 0, 0)": {"ζ = 0": [0, 0, 0, 80, 88, 89, 90, 103, 120, 128, 135, 136, 158, 165, 174, 175, 185, 195, 202, 219, 221, 231, 250, 263, 264, 276, 278, 302, 378, 382, 391, 398, 411, 415, 454, 464], "ζ = 1/4*": [23, 27, 54, 71, 87, 90, 101, 104, 117, 127, 128, 135, 152, 160, 171, 179, 183, 196, 210, 218, 225, 233, 249, 256, 261, 276, 281, 299, 378, 382, 391, 399, 411, 413, 456, 464], "ζ = 1/2": [44, 50, 51, 60, 92, 102, 106, 109, 116, 124, 126, 134, 142, 150, 172, 173, 192, 195, 218, 222, 227, 234, 246, 248, 259, 274, 287, 294, 379, 381, 391, 399, 410, 413, 458, 465]}, "(0, ζ, 0)": {"ζ = 0": [0, 0, 0, 80, 88, 90, 93, 103, 120, 128, 135, 136, 161, 165, 169, 175, 185, 190, 202, 221, 231, 235, 250, 254, 263, 267, 276, 285, 378, 382, 398, 411, 412, 414, 449, 454], "ζ = 1/4*": [18, 25, 46, 74, 79, 93, 98, 99, 116, 127, 135, 145, 161, 163, 171, 181, 187, 194, 205, 219, 229, 236, 247, 255, 261, 267, 273, 280, 377, 380, 401, 410, 413, 416, 449, 453], "ζ = 1/2": [32, 42, 49, 69, 77, 90, 102, 104, 118, 118, 144, 144, 158, 165, 175, 184, 189, 202, 212, 213, 228, 239, 243, 248, 262, 264, 273, 274, 376, 378, 403, 409, 416, 416, 449, 452]}, "(0, 0, ζ)": {"ζ = 0": [0, 0, 0, 80, 88, 89, 90, 103, 120, 130, 135, 135, 157, 165, 169, 175, 183, 190, 202, 218, 221, 231, 250, 250, 263, 267, 276, 293, 378, 383, 391, 398, 411, 417, 454, 454], "ζ = 1/4*": [16, 21, 31, 76, 83, 90, 97, 101, 118, 125, 132, 139, 157, 165, 169, 171, 183, 195, 202, 216, 224, 229, 249, 249, 263, 268, 274, 293, 379, 383, 392, 397, 412, 418, 453, 456], "ζ = 1/2": [24, 30, 46, 72, 81, 89, 99, 107, 114, 119, 132, 140, 158, 166, 169, 169, 183, 198, 201, 218, 223, 228, 249, 249, 262, 269, 271, 293, 379, 382, 393, 396, 412, 418, 452, 457]}}, "density_of_states": {"bin_width_cm-1": 25, "percent_of_modes": [1, 5, 5, 9, 8, 8, 6, 8, 8, 8, 8, 4, 0, 0, 0, 8, 9, 0, 5]}, "mean_frequency_cm-1": 220, "mean_frequency_by_element_cm-1": {"Y": 139, "As": 224, "S": 239}, "debye_temperature_of_the_mean_frequency_K": 422, "widest_gap_cm-1": 69, "branch_groups": [{"branches": 28, "range_cm-1": [0, 306], "kinetic_energy_percent": {"S": 65, "Y": 21, "As": 14}}, {"branches": 2, "range_cm-1": [375, 383], "kinetic_energy_percent": {"S": 97}}, {"branches": 4, "range_cm-1": [391, 424], "kinetic_energy_percent": {"S": 67, "As": 32}}, {"branches": 2, "range_cm-1": [449, 466], "kinetic_energy_percent": {"S": 64, "As": 36}}], "zero_point_energy_meV_per_atom": 40.9, "vibrational_free_energy_meV_per_atom": {"50 K": 40, "100 K": 37, "200 K": 21, "298 K": -5, "600 K": -126, "1000 K": -345}, "vibrational_entropy_J_per_K_mol_atoms": {"50 K": 3.4, "100 K": 9.7, "200 K": 21.2, "298 K": 29.6, "600 K": 46.0, "1000 K": 58.5}, "isochoric_heat_capacity_J_per_K_mol_atoms": {"50 K": 5.9, "100 K": 12.8, "200 K": 19.8, "298 K": 22.3, "600 K": 24.2, "1000 K": 24.7}, "isochoric_specific_heat_at_298_K_J_per_g_K": 0.457, "mean_on_site_force_constant_N_per_m": {"Y": 129, "As": 325, "S": 133}, "rms_displacement_along_one_axis_at_298_K_Å": {"Y": 0.121, "As": 0.115, "S": 0.13}, "rms_displacement_along_one_axis_at_0_K_Å": {"Y": 0.044, "As": 0.043, "S": 0.057}, "rms_displacement_by_axis_at_298_K_Å": {"Y": {"a": 0.101, "b": 0.114, "c": 0.143}, "As": {"a": 0.102, "b": 0.108, "c": 0.133}, "S": {"a": 0.119, "b": 0.131, "c": 0.139}}}, "ground_state": {"method": "r²SCAN+rVV10", "program": "dft", "energy_above_hull_meV_per_atom": 67, "magnetic_order": "none"}, "notes_on_the_results": {"notes": ["The zone's boundary is listed only where a wave doubles the cell. The softest mode there has 40% of its kinetic energy on S, 36% on Y and 24% on As, and moves the atoms mostly along b."]}, "run_times": {"this_property": ["r²SCAN+rVV10 single point, 163 runs: from 8 s (12 atoms, 96 k-points) to 40 s (24 atoms, 48 k-points) on 16 vCPUs, summing to 56 min.", "r²SCAN DFPT permittivity and Born charges with their ground state (12 atoms, 48 k-points, further k-points of its own for the field's response): 45 s on 16 vCPUs (Intel Xeon).", "phonopy, phonon spectrum and thermal properties from given force constants (12 atoms): 4 s on 4 vCPUs (AMD EPYC).", "phonopy, phonon density of states from given force constants (12 atoms): 3 s on 4 vCPUs (AMD EPYC).", "phonopy, phonon dispersion from given force constants (12 atoms): 2 s on 4 vCPUs (AMD EPYC).", "Together these used 15 vCPU-hours."]}}